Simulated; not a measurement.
{"formula": "C10H9ClN2O4", "space_group": "Pc", "property": "Bader charges", "method": {"name": "r²SCAN+rVV10, with Bader's analysis of the density", "program": "our DFT code", "known_error": "In our tests on over 100 crystals, our DFT code's and VASP's mean charges of an element differed by 0.01 e in the median, and by about 0.3 e at most, in perchlorates, where our DFT code's match a calculation with all the electrons."}, "notes": ["Sites are numbered by element in the order of the structure's list, and are given only where an element's atoms differ by 0.05 e or more.", "A Bader charge is not an oxidation state: in a salt it's usually smaller, and in an alloy it also counts how the atoms share the space.", "Our own script averages the atoms' charges, and gives any maximum of the density on a bond between two like atoms of a non-metal or metalloid to those atoms.", "The remaining notes are on the crystal's structure and ground state.", "In a crystal of molecules, the gap in r²SCAN+rVV10 was typically 35 to 45% narrower than by G₀W₀ in our tests."], "values": {"mean_charges_e": {"C": 0.21, "H": 0.16, "O": -1.06, "N": -1.32, "Cl": 3.3}, "charges_of_unlike_sites_e": {"C1": 0.58, "C2": 0.5, "C3": -0.02, "C4": 0.03, "C5": 0.57, "C6": 0.5, "C7": -0.01, "C8": -0.03, "C9": 0.04, "C10": -0.02, "H1": 0.11, "H2": 0.13, "H3": 0.12, "H4": 0.09, "H5": 0.12, "H6": 0.09, "H7": 0.07, "H8": 0.16, "H9": 0.53}, "mean_basin_volumes_Å3": {"C": 10.1, "H": 5.5, "O": 17.1, "N": 14.2, "Cl": 5.5}}, "structure": {"cell": {"a": 5.899, "b": 12.714, "c": 6.921, "beta": 101.03}, "sites": [["C", "2a", 0, 0.0286, 0], ["C", "2a", 0.051, 0.388, 0.5083], ["C", "2a", 0.1692, 0.0982, 0.9642], ["C", "2a", 0.2065, 0.4465, 0.4278], ["C", "2a", 0.218, 0.1141, 0.4515], ["C", "2a", 0.2286, 0.2291, 0.4393], ["C", "2a", 0.3764, 0.394, 0.351], ["C", "2a", 0.373, 0.0573, 0.9242], ["C", "2a", 0.3872, 0.2851, 0.356], ["C", "2a", 0.4009, 0.0509, 0.4207], ["H", "2a", 0.141, 0.1822, 0.9688], ["H", "2a", 0.1943, 0.4687, 0.9253], ["H", "2a", 0.5003, 0.4385, 0.2867], ["H", "2a", 0.5074, 0.1092, 0.8939], ["H", "2a", 0.5162, 0.2444, 0.2926], ["H", "2a", 0.5609, 0.0852, 0.3955], ["H", "2a", 0.8419, 0.0585, 0.0377], ["H", "2a", 0.9145, 0.4216, 0.5729], ["H", "2a", 0.9525, 0.2407, 0.575], ["O", "2a", 0.4336, 0.3178, 0.8888], ["O", "2a", 0.7296, 0.2387, 0.7515], ["O", "2a", 0.7697, 0.4151, 0.8648], ["O", "2a", 0.7916, 0.2747, 0.0931], ["N", "2a", 0.0208, 0.0753, 0.4918], ["N", "2a", 0.0672, 0.2831, 0.512], ["Cl", "2a", 0.6808, 0.3121, 0.9003]], "relaxed_in": "r²SCAN+rVV10", "starting_structure": "a measured one from the Crystallography Open Database"}, "ground_state": {"method": "r²SCAN+rVV10", "program": "our DFT code", "energy_above_hull_meV_per_atom": 543, "magnetic_order": "none"}, "run_times": {"this_property": ["Our DFT code, r²SCAN+rVV10 single point with Bader charges (52 atoms, 80 k-points): 78 s on 16 vCPUs (Intel Xeon)."]}}